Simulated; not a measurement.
{"formula": "MgHg2CdS4", "space_group": "I-42m", "property": "spin–orbit splittings at the band edges", "method": {"name": "r²SCAN with spin–orbit coupling", "program": "dft", "known_error": "In our tests on 11 semiconductors with no atom heavier than tellurium, r²SCAN's split-off energies were typically 5% under the measured ones (in Carrier and Wei, arXiv:cond-mat/0403409), while its gaps are usually too narrow, and its spin splittings have had only one test against measurement (Sakano et al., arXiv:1205.3005)."}, "notes": ["The bands, and so the gap, were made self-consistent with spin–orbit coupling, with no atom moved.", "Coordinates of k are in the reciprocal axes of the conventional cell.", "The remaining notes are on the crystal's structure and ground state.", "Without spin–orbit coupling, a narrow gap in r²SCAN+rVV10 of a compound of Sb, Te, Hg or Tl can be too wide as well as too narrow."], "values": {"r²SCAN_gap_without_the_coupling_eV": 1.16, "r²SCAN_gap_with_the_coupling_eV": 1.14, "valence_top_at": "near k = (0.01, 0, 0)", "conduction_bottom_at": "Γ", "valence_spin_splitting_meV": 6, "valence_spin_splitting_coefficient_α_eV_Å": 0.24, "conduction_spin_splitting_meV": 0, "conduction_spin_splitting_coefficient_α_eV_Å": 0.1}, "structure": {"cell": {"a": 5.838, "c": 11.557}, "sites": [["Mg", "2a", 0, 0, 0], ["Hg", "4d", 0, 0.5, 0.25], ["Cd", "2b", 0, 0, 0.5], ["S", "8i", 0.2431, 0.2431, 0.12]], "relaxed_in": "r²SCAN+rVV10", "starting_structure": "a calculated one from the Alexandria database"}, "ground_state": {"method": "r²SCAN+rVV10", "program": "dft", "energy_above_hull_meV_per_atom": 42, "magnetic_order": "none"}, "notes_on_the_results": {"notes": ["Without the coupling, the valence edge at Γ has three levels within 103 meV. With it, the second pair of levels there lies 20 meV lower than the first, and the third 118 meV lower. The closest fit to one threefold level has a split-off energy of 36 meV. That doesn't count as a value, since unrelated levels can fit so small an energy by chance.", "Without the coupling, the conduction edge isn't a threefold level that lies clear of the other bands, so it gets no split-off energy.", "Spins at the valence edge: the band's two branches lie 5.8 meV apart. The edge lies 0.011 Å⁻¹ from Γ, where time reversal makes them meet, and 1.2 meV higher than the band there. Near Γ they part by 2αk, with a linear coefficient α of 0.24 eV Å across [0 0 1] and next to nothing along it. The two branches carry next to no spin.", "Spins at the conduction edge: the band's two branches lie within 1 meV of each other. Near Γ they part by 2αk, with a linear coefficient α of 0.10 eV Å across [0 0 1] and next to nothing along it. The spins turn the opposite way to k as k goes round the point, in Dresselhaus's pattern. Their component along any one axis makes up at most 50% of their squared length, with each direction of k weighted by its splitting squared."]}, "run_times": {"this_property": ["r²SCAN single point, 2 runs (8 atoms): 4 s (75 k-points) and 7 s (200 k-points) on 4 vCPUs (AMD EPYC).", "r²SCAN single point with band energies, 2 runs (8 atoms, 75 k-points): 5 s (bands at 3 k-points) and 10 s (bands at 49 k-points) on 4 vCPUs (AMD EPYC).", "r²SCAN+SOC single point with band energies (8 atoms, 75 k-points, with a search for the band edges): 38 s on 16 vCPUs (AMD EPYC).", "Together these used 12 vCPU-minutes."]}}